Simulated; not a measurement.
{"guest": "Mg", "face": "CoSi₂(110)", "about": "Mg in place of Co, from the face inwards. That bears on whether it gathers at the face of a growing film of CoSi2, or is buried in it. The face was cut from the crystal with a = 5.35 Å, with Co and Si outermost.", "method": "Plane-wave PAW DFT in VASP 6.6.1, with its usual datasets at 450 eV. rev-vdW-DF2 made the structures, from the proposals of the learned potential PET-MAD. RPBE, BEEF-vdW and r²SCAN+rVV10 are single points on those, with all lengths scaled to each one's own lattice. The face is an ideal one, in a small cell with no other defect, and energies are electronic unless they say otherwise. The slab is Co24Si48, 9.5 Å thick with its lowest 24 atoms held, in a cell of 0.81 nm² by 23 Å. Its k-mesh is 2×2 shifted for structures and 4×4 shifted for energies, which are extrapolated from a Gaussian smearing of 0.2 eV, and have a dipole correction. The slab's runs have no spin, and each state was tested for a magnet from one start in rev-vdW-DF2. Against rev-vdW-DF2's, lengths are +0.7% in RPBE, +0.2% in BEEF-vdW, -0.7% in r²SCAN+rVV10. The guest is counted from solid Mg, and the atom that it replaces from ferromagnetic solid Co, which needn't be in equilibrium with this compound.", "search": "One Co atom was replaced in each of 3 of its planes. At each site, PET-MAD relaxed 32 starts up to 1.5 Å off the site, and DFT the lowest one or two that stayed within 2.4 Å of it and left the other atoms on theirs. Any structure in which whole planes of the film had slid was set aside, even if lower, since these values are for the unfaulted film. The guest may be lower between the atoms, on top of the face, or where a neighbour has filled the site, none of which is sought here, and nor is any barrier.", "known_errors": ["Our check against measurements, mostly quoted ones, had only lone atoms in pure metals, with no halogen and only two on a lattice site. It added the interstitials' zero-point energies. For the deepest H's energy against the enthalpy of solution in the bulk, in 14 cases (H), rev-vdW-DF2 was off by a mean 0.11 eV (24% of their mean size), and by 21% in the changes between them, which met our mark. The first figure is 42% in RPBE, 52% in BEEF-vdW and 23% in r²SCAN+rVV10. For the face's state against the deepest, beside the enthalpy of segregation, in 15 cases (C, S, Si and H), rev-vdW-DF2 was off by a mean 0.29 eV (23% of their mean size), and by 56% in the changes between them, which missed our mark. The first figure is 25% in RPBE, 25% in BEEF-vdW and 30% in r²SCAN+rVV10. Those on a lattice site were off by 0.70 eV (50%) and 0.75 eV (79%), against measurements that we had marked beforehand as weak.", "In random samples, the differences between a case's states and tops moved by a mean 0.01 eV (1% of their mean size) and at most 0.10 eV, in 174 cases, with two more k-points each way in rev-vdW-DF2. Lone atoms' formation energies then moved by a mean 0.01 eV (1% of their mean size) and at most 0.14 eV, in 171 cases. The Bader charges' grid wasn't tested.", "Our DFT code, a second code with its own datasets, differed on the energies between states and tops by a mean 0.02 eV (1% of their mean size) and at most 0.14 eV, in 122 cases, and in r²SCAN+rVV10 by a mean 0.02 eV (1% of their mean size) and at most 0.15 eV, in 122 cases. It didn't repeat the formation energies.", "On lattice sites, a larger slab moved those differences in rev-vdW-DF2 by a mean 0.11 eV (13% of their mean size) and at most 0.53 eV, in 18 cases, and the formation energies by a mean 0.09 eV (5% of their mean size) and at most 0.59 eV, in 20 cases.", "Between the atoms, a larger slab moved those differences in rev-vdW-DF2 by a mean 0.08 eV (4% of their mean size) and at most 0.37 eV, in 9 cases, and the formation energies by a mean 0.05 eV (4% of their mean size) and at most 0.20 eV, in 9 cases.", "With three times the starts, on the same potential, 1 of 119 states and 1 of 15 tops were new or over 0.05 eV lower."], "sites": [{"site_under_the_outermost_atoms_Å": 0.0, "the_guest_lies": "beside or over the vacancy, rather than in it", "formation_energy_eV": {"rev-vdW-DF2": 0.52, "RPBE": 0.76, "BEEF-vdW": 0.64, "r²SCAN+rVV10": 0.41, "range": "0.35 eV, 60% of their mean size", "signs": "agree"}, "energy_over_that_at_3.8_Å_eV": {"rev-vdW-DF2": -2.66, "RPBE": -2.35, "BEEF-vdW": -2.48, "r²SCAN+rVV10": -2.83, "range": "0.48 eV, 19% of their mean size", "signs": "agree"}, "in_rev-vdW-DF2": {"move_off_the_site_Å": 0.96, "height_over_the_clean_face's_outermost_atoms_Å": 0.96, "nearest_neighbours_Å": {"Si": [2.72, 2.72, 2.72, 2.72, 2.99, 2.99]}, "bader_charge_e": 1.34, "largest_move_of_a_film_atom_Å": 0.3, "it_and_its_neighbours_Å": "Mg 0.00 0.00 0.96; Si -0.77 2.45 0.06; Si -2.57 -0.09 0.06; Si 2.57 0.09 0.06; Si 0.77 -2.45 0.06; Si 0.76 1.07 -1.73; Si -0.76 -1.07 -1.73"}}, {"site_under_the_outermost_atoms_Å": 1.9, "the_guest_lies": "beside or over the vacancy, rather than in it", "formation_energy_eV": {"rev-vdW-DF2": 2.07, "RPBE": 2.11, "BEEF-vdW": 2.06, "r²SCAN+rVV10": 2.02, "range": "0.09 eV, 4% of their mean size", "signs": "agree"}, "energy_over_that_at_3.8_Å_eV": {"rev-vdW-DF2": -1.11, "RPBE": -1.0, "BEEF-vdW": -1.06, "r²SCAN+rVV10": -1.22, "range": "0.22 eV, 20% of their mean size", "signs": "agree"}, "in_rev-vdW-DF2": {"move_off_the_site_Å": 1.48, "height_over_the_clean_face's_outermost_atoms_Å": -0.45, "nearest_neighbours_Å": {"Si": [2.69, 2.69, 2.78, 2.78, 2.78, 2.78], "Co": [3.23, 3.23, 3.25, 3.25]}, "bader_charge_e": 1.48, "largest_move_of_a_film_atom_Å": 1.47, "it_and_its_neighbours_Å": "Mg 0.00 0.00 -0.45; Si -1.25 -1.75 1.17; Si 1.23 1.76 1.18; Si 2.38 -0.07 -1.87; Si 0.86 -2.22 -1.87; Si -0.87 2.23 -1.86; Si -2.39 0.08 -1.86; Co 3.02 1.03 0.00; Co 0.03 -3.20 0.00; Co -0.05 3.22 0.01; Co -3.05 -1.02 0.01"}}, {"site_under_the_outermost_atoms_Å": 3.8, "the_guest_lies": "in the site", "formation_energy_eV": {"rev-vdW-DF2": 3.18, "RPBE": 3.11, "BEEF-vdW": 3.12, "r²SCAN+rVV10": 3.24, "range": "0.13 eV, 4% of their mean size", "signs": "agree"}, "in_rev-vdW-DF2": {"move_off_the_site_Å": 0.48, "height_over_the_clean_face's_outermost_atoms_Å": -3.32, "nearest_neighbours_Å": {"Si": [2.59, 2.59, 2.59, 2.6, 2.6, 2.6, 2.76, 2.77]}, "bader_charge_e": 1.44, "largest_move_of_a_film_atom_Å": 0.71, "it_and_its_neighbours_Å": "Mg 0.00 0.00 -3.32; Si 0.86 1.19 -1.18; Si -0.84 -1.22 -1.19; Si -0.91 2.38 -3.81; Si -2.55 0.05 -3.81; Si 2.55 -0.07 -3.80; Si 0.91 -2.39 -3.80; Si 0.78 1.10 -5.73; Si -0.78 -1.11 -5.73"}}], "doubts": ["Some of these results are doubtful; see the notes after them."], "notes_on_the_results": {"doubts": ["The state at 1.9 Å has one of the film's atoms 1.5 Å off its site, so its energy includes that rearrangement.", "The state at 1.9 Å isn't the lowest that was found. A structure with the guest over 2.4 Å from the site lies 1.32 eV lower, in rev-vdW-DF2 on the structures' mesh, and such structures weren't sought for themselves."]}, "run_times": ["rev-vdW-DF2 single points on a crystal at several volumes in VASP, 3 runs (2 to 3 atoms): 390 to 495 s each on 16 vCPUs (AMD EPYC).", "RPBE single points on a crystal at several volumes in VASP, 3 runs (2 to 3 atoms): 32 to 76 s each on 16 vCPUs (AMD EPYC).", "BEEF-vdW single points on a crystal at several volumes in VASP, 3 runs (2 to 3 atoms): 399 to 449 s each on 16 vCPUs (AMD EPYC).", "r²SCAN+rVV10 single points on a crystal at several volumes in VASP, 3 runs (2 to 3 atoms): 148 to 214 s each on 16 vCPUs (AMD EPYC).", "a search with the learned potential PET-MAD, 4 runs (72 atoms): 59 to 156 s each on 16 vCPUs (AMD EPYC, Intel Xeon).", "rev-vdW-DF2 relaxation of a slab in VASP, with the learned potential PET-MAD choosing the steps, 6 runs (72 atoms): 403 to 526 s each on 16 vCPUs (AMD EPYC, Intel Xeon).", "rev-vdW-DF2 single point on a slab in VASP, with Bader's charges by critic2, 4 runs (72 atoms): 399 to 789 s each on 16 vCPUs (AMD EPYC, Intel Xeon).", "RPBE, BEEF-vdW and r²SCAN+rVV10 single points on a slab in VASP, 4 runs (72 atoms): 1,979 to 2,946 s each on 16 vCPUs (AMD EPYC, Intel Xeon).", "rev-vdW-DF2 test for spin in VASP, 4 runs (72 atoms): 666 to 1,066 s each on 16 vCPUs (AMD EPYC, Intel Xeon)."]}